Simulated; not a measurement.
{"formula": "YAg(CO3)2", "space_group": "C2/c", "property": "surface energy and band edges", "of": {"face": "(0 0 1)", "termination": "O, with O at 0.40 Å and CO at 1.09 Å beneath it as cut"}, "method": {"name": "r²SCAN on a slab, with HSE06 for the band edges that are marked so", "program": "dft", "known_error": "In our tests on ten faces, ionisation energies were on average 0.4 eV off in HSE06 and 0.8 in r²SCAN, and up to 1.1 and 1.7 too low (MgO), and seven faces' affinities 0.3 and 0.4 eV off on average, and up to 0.9 and 1.2; the surface energy is untested."}, "notes": ["The band edges are the crystal's own, and leave out the face's states in the gap.", "The cut breaks 5.1 Ag–O (2.23 Å) and 5.1 Y–O (2.35 Å) bonds per nm², for the two new faces together.", "The slab is bare and stoichiometric. A learned potential (PET-OMat) chose its cut and starting positions, from which r²SCAN relaxed it, with its middle held. A reconstruction may have been missed.", "The remaining notes are on the crystal's structure and ground state.", "r²SCAN puts Cu's and Ag's filled d levels too high, so such a compound's gap is typically 0.8 to 1.5 eV too narrow, and can close."], "structure": {"cell": {"a": 9.583, "b": 8.234, "c": 7.195, "beta": 119.97}, "sites": [["Ag", "4e", 0, 0.0704, 0.25], ["Y", "4e", 0, 0.5873, 0.25], ["C", "8f", 0.239, 0.3642, 0.2792], ["O", "8f", 0.0932, 0.3753, 0.1169], ["O", "8f", 0.1537, 0.2151, 0.7327], ["O", "8f", 0.2364, 0.0565, 0.5526]], "relaxed_in": "r²SCAN", "starting_structure": "a calculated one from the Alexandria database", "slab": {"atoms": 60, "thickness_A": 18.7, "surface_cell": {"a": 6.32, "b": 6.32, "gamma": 98.7}}}, "values": {"surface_energy_J_per_m2": 0.53, "ionisation_energy_eV": 7.12, "electron_affinity_eV": 3.49, "ionisation_energy_hse06_eV": 8.03, "electron_affinity_hse06_eV": 3.08, "gap_at_face_eV": 3.48, "filled_surface_states_above_valence_top_eV": 0.15, "tensile_surface_stress_averaged_over_directions_N_per_m": 1.8, "outer_atoms_move_out_from_slab_middle_A": {"O": -0.32}}, "ground_state": {"method": "r²SCAN", "program": "dft", "energy_above_hull_meV_per_atom": 9, "magnetic_order": "none"}, "run_times": {"this_property": ["The learned potential PET-OMat, first guess at the structure, which DFT may not use (20 atoms): 15 s on 4 vCPUs (AMD EPYC).", "The learned potential PET-OMat, screening and relaxations of candidate slabs, 3 runs (at most 128 atoms): from 2.6 min (1 face) to 20 min (12 faces) on 16 vCPUs (AMD EPYC), summing to 27 min.", "r²SCAN relaxation in a fixed cell, 8 runs (cell with vacuum): from 20 s (40 atoms, 9 k-points, 7 steps) to 1.8 min (120 atoms, 6 k-points, 9 steps) on 16 vCPUs (AMD EPYC), summing to 5.9 min.", "r²SCAN single point, 9 runs (cell with vacuum): from 12 s (80 atoms, 2 k-points) to 76 s (120 atoms, 8 k-points) on 16 vCPUs (AMD EPYC), summing to 4.0 min.", "r²SCAN single point, 6 runs: from 12 s (20 atoms, 4×4×4 k-mesh) to 25 s (40 atoms, 4 k-points, cell with vacuum) on 4 vCPUs (AMD EPYC), summing to 2.0 min.", "r²SCAN single point with band energies, 4 runs (cell with vacuum): from 38 s (60 atoms, 12 k-points, bands at 20 k-points) to 2.3 min (120 atoms, 8 k-points, bands at 17 k-points) on 16 vCPUs (AMD EPYC), summing to 4.3 min.", "r²SCAN single point with band energies, 2 runs (20 atoms, bands at 1 k-point): 7 s (3×3×3 k-mesh) and 9 s (32 k-points) on 4 vCPUs (AMD EPYC).", "HSE06 single point with band energies (20 atoms, 3×3×3 k-mesh, bands at 2 k-points): 23 s on 16 vCPUs (AMD EPYC).", "HSE06 single point, 4 runs (cell with vacuum): from 33 s (40 atoms, 4 k-points) to 56 s (80 atoms, 2 k-points) on 16 vCPUs (AMD EPYC), summing to 2.7 min.", "Together these used 12 vCPU-hours.", "These runs were for 4 cuts of its faces together."]}}